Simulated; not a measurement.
{"formula": "Ti3SiC2", "space_group": "P6_3/mmc", "property": "relaxed structure and ground state", "method": {"name": "vdW-DF-cx", "program": "VASP 6.6.1", "in_general": "The crystal is relaxed with density functional theory in VASP, a plane-wave PAW code, using vdW-DF-cx, a nonlocal van der Waals functional, with spin. DFT starts from a learned potential's guess (PET-MAD or PET-OMat) where that lies near the starting structure, and from the starting structure too where the guess goes far. A few collinear magnetic orders are tried wherever a moment survives, and the relaxation keeps the starting symmetry unless such an order lowers it. All this is at 0 K, for perfectly ordered crystals, without zero-point energy, spin–orbit coupling or a Hubbard U. VASP gives the energies, forces and stresses, and our own optimiser moves the atoms and the cell, with the stress corrected for the finite cutoff."}, "values": {"volume_Å3_per_atom": 11.84, "density_g_per_cm3": 4.57, "formation_energy_eV_per_atom": -0.944, "band_gap_eV": 0.0, "magnetic_order": "none"}, "structure": {"cell": {"a": 3.052, "c": 17.611}, "sites": [["Ti", "2a", 0, 0, 0], ["Ti", "4f", "1/3", "2/3", 0.135], ["Si", "2b", 0, 0, 0.25], ["C", "4f", "1/3", "2/3", 0.5722]], "relaxed_in": "vdW-DF-cx", "starting_structure": "a measured one from the Crystallography Open Database", "before_relaxation": {"space_group": "P6_3/mmc", "cell": {"a": 3.058, "c": 17.623}, "sites": [["Ti", "2a", 0, 0, 0], ["Ti", "4f", "1/3", "2/3", 0.1355], ["Si", "2b", 0, 0, 0.25], ["C", "4f", "1/3", "2/3", 0.5722]]}}, "measured": ["Measured at an unlisted temperature: a = 3.058 Å and c = 17.623 Å (Kisi et al., Journal of Physics and Chemistry of Solids, 1998; COD 9009647). The relaxed volume is 0.5% smaller. In the measured cell, the relaxed fractional coordinates put every atom within 0.01 Å of its measured place."], "notes_on_the_results": {"notes": ["Relaxed Ti₃SiC₂: space group P6_3/mmc, 12 atoms in the primitive cell, 11.84 Å³ per atom, 4.57 g/cm³", "Neighbours: Ti1 has 6 C at 2.17 Å and 12 Ti (6 at 2.96 and 6 at 3.05 Å) [TiC₆ octahedron]. Ti2 has 3 C at 2.08 Å, 3 Si at 2.68 Å and 9 Ti (3 at 2.96 and 6 at 3.05 Å). Si has 6 Ti at 2.68 Å. C has 6 Ti (3 at 2.08 and 3 at 2.17 Å) [CTi₆ octahedron, angles 88 to 94°]. The shortest Si–Si distance is 3.05 Å.", "Formation energy: −0.944 eV per atom, from ω-Ti (space group P6/mmm; vdW-DF-cx puts this form 14 meV per atom lower than hcp Ti), Si (space group Fd-3m) and graphite (space group P6_3/mmc).", "Magnetism: no moments. No lower state came from starting with parallel spins.", "Band gap (vdW-DF-cx): none, so it is a metal. The density of states at the Fermi level, averaged over about 0.1 eV, is 0.32 per eV per atom."]}, "run_times": {"this_calculation": ["VASP, vdW-DF-cx single point, 4 runs (12 atoms): from 57 s (242 k-points, light settings) to 2.0 min (242 k-points, spin-polarised, light settings) on 16 vCPUs, summing to 5.5 min.", "The learned potential PET-OMat, finite-difference Hessian to precondition DFT's relaxation, 2 runs (12 atoms): 9 to 10 s each on 4 vCPUs (Intel Xeon).", "VASP, vdW-DF-cx relaxation, 2 runs (12 atoms): 3.9 min (200 k-points, 4 steps) and 5.6 min (507 k-points, 3 steps) on 16 vCPUs.", "VASP, vdW-DF-cx single point with band energies (12 atoms, 507 k-points, bands at 90 k-points): 3.9 min on 16 vCPUs (AMD EPYC).", "Together these used 5.1 vCPU-hours."]}}